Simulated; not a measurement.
{"formula": "BaFe12O19", "space_group": "P6_3/mmc", "property": "magnetic ordering temperature, exchange couplings and magnons", "method": {"name": "r²SCAN linear response, with a classical Monte Carlo", "program": "The DFT code and UppASD 6.0.2"}, "notes": ["The spins are turned slightly, with all the electrons free to relax, and the energy is mapped on E = −Σ J e·e over pairs of unit vectors, so a positive J favours parallel spins.", "In a ferrimagnet the Curie–Weiss temperature describes only the susceptibility far above the transition, and says little about the transition itself.", "The response leaves out the U with which the crystal was relaxed.", "The Curie–Weiss temperature is much rougher than an ordering temperature, and can have the wrong sign where couplings compete.", "A coupling's neighbours are the number of such pairs that an atom of its first site has, on average.", "With the same couplings, quantum spins S would have mean-field and Curie–Weiss temperatures (S + 1)/S times as large as these classical ones.", "An element's sites are numbered as they come in the structure.", "The remaining notes are on the crystal's structure and ground state.", "In our tests on oxides, the gap in r²SCAN with a U missed measured ones by 0.5 eV on average, and was about as often too wide as too narrow.", "r²SCAN+U can choose the wrong magnetic order, or give one to a crystal that really has none."], "structure": {"cell": {"a": 5.912, "c": 23.184}, "sites": [["Ba", "2c", "1/3", "2/3", 0.25], ["Fe", "2a", 0, 0, 0], ["Fe", "2b", 0, 0, 0.25], ["Fe", "4f", "1/3", "2/3", 0.5273], ["Fe", "4f", "1/3", "2/3", 0.6904], ["Fe", "12k", 0.1686, 0.3372, 0.1083], ["O", "4e", 0, 0, 0.1514], ["O", "4f", "1/3", "2/3", 0.0548], ["O", "6h", 0.818, 0.636, 0.25], ["O", "12k", 0.1566, 0.3132, 0.5521], ["O", "12k", 0.4977, -0.0046, 0.1494]], "relaxed_in": "r²SCAN+U (U = 2.5 eV on Fe)", "starting_structure": "a measured one from the Crystallography Open Database"}, "values": {"curie_temperature_K": 698, "mean_field_temperature_K": 1020, "curie_weiss_temperature_K": -1250, "model_keeps_the_order": true, "magnon_bandwidth_meV": 183, "spin_wave_stiffness_meV_Å2": 511, "exchange_stiffness_pJ_per_m": 12, "mean_spins_with_what_they_induce_μB": {"Fe1": 4.72, "Fe2": 4.67, "Fe3": 4.56, "Fe4": 4.51, "Fe5": 4.79}, "chief_couplings": [{"pair": "Fe4–Fe4", "distance_Å": 2.77, "neighbours": 1, "spins": "parallel", "J_meV": 0.5}, {"pair": "Fe5–Fe5", "distance_Å": 2.92, "neighbours": 2, "spins": "parallel", "J_meV": -19.0}, {"pair": "Fe5–Fe5", "distance_Å": 2.99, "neighbours": 2, "spins": "parallel", "J_meV": -12.3}, {"pair": "Fe1–Fe5", "distance_Å": 3.05, "neighbours": 6, "spins": "parallel", "J_meV": 2.8}, {"pair": "Fe1–Fe3", "distance_Å": 3.47, "neighbours": 6, "spins": "opposed", "J_meV": -44.2}, {"pair": "Fe3–Fe5", "distance_Å": 3.5, "neighbours": 6, "spins": "opposed", "J_meV": -27.8}, {"pair": "Fe3–Fe5", "distance_Å": 3.57, "neighbours": 3, "spins": "opposed", "J_meV": -36.8}, {"pair": "Fe4–Fe5", "distance_Å": 3.52, "neighbours": 6, "spins": "opposed", "J_meV": -45.3}, {"pair": "Fe2–Fe4", "distance_Å": 3.68, "neighbours": 6, "spins": "opposed", "J_meV": -48.6}, {"pair": "Fe2–Fe5", "distance_Å": 3.71, "neighbours": 6, "spins": "parallel", "J_meV": -15.7}]}, "measured": ["The measured magnetic order is ferrimagnetic, with 8 iron spins up and 16 down per cell (quoted by Rowley et al., Scientific Reports, 2016).", "The measured Curie temperature is 740 K, on a single crystal (quoted by Bauer et al., Nanomaterials, 2024).", "A real order can be non-collinear, or repeat over a longer distance than any of the few arrangements that are calculated.", "Measured: Curie temperature 740 K (hexaferrite).", "Measured: Curie temperature 718 K.", "Measured: Curie temperature 450 °C (ceramic, sintered)."], "ground_state": {"method": "r²SCAN+U", "program": "dft", "energy_above_hull_meV_per_atom": 0, "magnetic_order": "ferrimagnetic"}, "notes_on_the_results": {"notes": ["In this calculation it is an insulator. The moments on O1 (0.48 μB), O2 (0.12 μB), O4 (0.11 μB) and O5 (0.22 μB) count as induced, and not as spins. Induced moments are by Hirshfeld's partitioning.", "All of one atom's couplings add up to: Fe1 +277, Fe2 +199, Fe3 +394, Fe4 +410, Fe5 +103 meV. In such a sum each counts as positive where it favours this order. The model fades them out between 7 and 14 Å, and each sum is of the faded ones, though the chief couplings are given whole. In the model, parallel spins lie 276 meV per spin above this order, with the structure held.", "In the model this order is stable against every small turn, so no spiral, canting or other order lies lower.", "The magnons are from linear spin-wave theory without anisotropy. Their stiffness is the geometric mean of three principal values that run from 380 to 590 meV Å².", "The response is on a k-mesh of 72 points, with a smearing of 0.05 eV.", "For Cr, Mn, Fe and Ni, r²SCAN's couplings are usually too strong (judging by Alaei et al., arXiv:2504.15764). Classical spins order too low, which partly hides that in the temperature."]}, "run_times": {"this_property": ["r²SCAN single point (64 atoms, 50 k-points, spin-polarised, light settings): 23 s on 16 vCPUs (AMD EPYC).", "r²SCAN single point with exchange couplings (64 atoms, 72 k-points, spin-polarised): 8.8 min on 60 vCPUs (Intel Xeon).", "UppASD, classical Heisenberg Monte Carlo temperature scan with the model's ground state and spin waves (24 spins and 4,762 couplings per cell, supercells of some thousands of spins): 12 min on 2 vCPUs (AMD EPYC).", "Together these used 9.3 vCPU-hours."]}}